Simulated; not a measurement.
{"formula": "Sr6SeS5", "space_group": "C2/m", "property": "point defect", "of": {"defect": "La on Sr's site", "site": ["Sr", "4i", 0.2543, 0, 0.7466]}, "method": {"name": "HSE06 supercell at one k-point, with the atoms held where r²SCAN+rVV10 left them after a search in PBEsol, and corrected for its size", "program": "VASP 6.6.1, with our DFT code for the band gap and the permittivities, and pydefect 0.10.1 for the correction"}, "notes": ["Only the nearest neighbours are listed, so longer bonds may be left out.", "The remaining notes are on the crystal's structure and ground state.", "The gap in r²SCAN+rVV10 is typically 20 to 30% too narrow, by our tests."], "caution": "Some of these results are doubtful; see the notes after them.", "values": {"host_band_gap_eV": 3.35, "stable_charges": [1, 0], "transition_levels": [{"charges": "+1/0", "above_valence_band_eV": 3.3, "below_conduction_band_eV": 0.05, "kind": "shallow donor"}]}, "structure": {"cell": {"a": 7.416, "b": 12.844, "c": 7.414, "beta": 109.48}, "sites": [["Sr", "4i", 0.2543, 0, 0.7466], ["Sr", "8j", 0.2464, 0.3306, 0.7477], ["Se", "2a", 0, 0, 0], ["S", "2d", 0, 0.5, 0.5], ["S", "4g", 0, 0.3333, 0], ["S", "4h", 0, 0.1659, 0.5]], "relaxed_in": "r²SCAN+rVV10", "starting_structure": "a calculated one from the Alexandria database"}, "ground_state": {"method": "r²SCAN+rVV10", "program": "our DFT code", "energy_above_hull_meV_per_atom": 4, "magnetic_order": "none"}, "notes_on_the_results": {"notes": ["Charges from +1 to −3 were calculated, in a supercell of 48 atoms whose images lie 11.3 Å apart. There, at one mean-value k-point, away from Γ, VASP relaxed 21 defect structures with PBEsol, and then, with r²SCAN+rVV10, the best at each charge that the defect held. A relaxation stops, often at its first step in the second functional, once it is predicted to gain under 4 meV more in the first or 8 meV in the second, and that gain is counted. One that runs out of steps may have up to 50 meV left. The size correction (after Kumagai and Oba) uses a static permittivity of 10.3. Of two sites it is on the one that is lowest at a charge of +1, by 0.01 eV in PBEsol. Its other charges were started only there, and on another site its levels may differ.", "VASP then ran HSE06 on two of the defect's structures and on the perfect cell, with the atoms held. Those are the states that were stable in r²SCAN or might become so, with any other spin that lay lowest in PBEsol but that neither of the two could hold, and the hybrid hasn't tested any other charge. The valence-band top is the perfect cell's highest level, moved by r²SCAN's step from its k-point to the true top, and the gap of 3.4 eV is HSE06's by our DFT code.", "As the Fermi level rises through the gap, the defect's charge goes from +1 to 0. (+1/0) is shallow: no deeper state of its electron was found, and a hydrogen-like model with a calculated band mass of 0.41 free-electron masses binds it by roughly 0.052 eV. No negative state was found to be stable in the gap.", "Counting from the valence-band top, the study from r²SCAN+rVV10's energies, in the same gap, has (+1/0) shallow, about 0.052 eV from the conduction-band bottom by a hydrogen-like model.", "At a charge of +1, it has 5 S at 2.89 to 2.93 Å and 1 Se at 3.01 Å, where Sr had 5 S at 2.98 to 3.02 Å and 1 Se at 3.07 Å.", "Where La has a partly filled d or f shell, its levels are less sure, since its structures and spins come from semilocal functionals, and a hybrid too can misplace such a shell. At a charge of −1 the extra electrons spread widely from each of the search's usual starting structures that settled in PBEsol, whose conduction band lies too low. So four distorted starting structures were relaxed again at a k-point where that band lies 0.40 eV higher. None gave a settled structure with those electrons localised in the gap. A DX centre isn't ruled out.", "A shallow level's depth isn't the hybrid's own, since the model takes its mass and permittivity from the study in r²SCAN. HSE06 often makes so wide a gap too narrow, by a few tenths of an eV or, in the widest, by over 2 eV, so levels may lie further from one edge or both than is given, and one just inside the true gap may be missed."], "on_the_method": {"known_error": "Twenty donors' levels were 0.13 eV from measured ones on average, but the eight deeper than 0.1 eV were 0.3 off and the worst 1.2."}}, "run_times": {"this_property": ["Our DFT code, r²SCAN single point, 2 runs (12 atoms): 9 s (3×3×3 k-mesh) and 21 s (5×5×5 k-mesh) on 4 vCPUs (AMD EPYC).", "Our DFT code, r²SCAN single point with band energies (12 atoms, 3×3×3 k-mesh, bands at 77 k-points): 9 s on 16 vCPUs (AMD EPYC).", "Our DFT code, r²SCAN single point with band energies, 2 runs (12 atoms, 3×3×3 k-mesh): 11 s (bands at 17 k-points) and 13 s (bands at 18 k-points) on 4 vCPUs (AMD EPYC).", "Our DFT code, HSE06 single point with band energies, 2 runs (12 atoms, 3×3×3 k-mesh): 45 s (bands at 3 k-points) and 54 s (bands at 1 k-point) on 16 vCPUs (AMD EPYC).", "Our DFT code, r²SCAN single point with band energies (12 atoms, 4×4×4 k-mesh, bands at 4 k-points): 11 s on 4 vCPUs (AMD EPYC).", "Our DFT code, r²SCAN DFPT Γ-point phonons, permittivity and Born charges with their ground state (12 atoms, 3×3×3 k-mesh, further k-points of its own for the field's response): 36 s on 16 vCPUs (AMD EPYC).", "pydefect, finite-size charge corrections, 28 runs: 1 to 2 s each on 4 vCPUs, summing to 55 s.", "Its runs, timed or not, include those on the perfect crystal, and the semilocal search for the defect's structures."]}}